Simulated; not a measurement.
{"material": "amorphous SiO₂/largely crystalline HfO₂ with an oxide layer of 50% Ge and 50% Li, at 3.6×10¹⁴ cations/cm²", "family": "thinner and thicker dipole layers between amorphous silica and largely crystalline hafnia", "design": {"dopant": "Li", "codopant": "Ge", "share": 50, "cations": 4}, "added_cations_1e14_per_cm2": {"Ge": 1.81, "Li": 1.81}, "method": "Learned potentials made this structure. NEP89 quenched the two films, and PET-MAD relaxed them, and then, with every mass set to 25 u, melted the middle of the stack at 5000 K, held it at 3200 K for 4.5 ps, cooled it to 1400 K in 9 ps and then to 100 K, and relaxed it. r²SCAN at 500 eV (PAW, Γ point, dipole correction) then relaxed it for up to 12 steps, towards 0.12 eV/Å. Atoms tagged 0 stayed where the potentials put them, and those tagged 2 moved as one body. The undoped stacks' and crystalline oxides' values were calculated beforehand in the DFT code, with the same PAW files. A threshold shift is the vacuum step of a blank, which is the same stack with a layer of HfO₂, less this stack's. The blank's layer has as many cations as this one. What HSE06 adds to the blank is taken from a blank with eight. No cell was tested for whether bonds still join the silica to the hafnia.", "check_against_measurements": "At this dose the method failed its check. With La, Al and Y, mean shifts from the blank were 0.165 V off, where predicting no shift gives 0.166, though the three came out in the measured order. From the stack with no layer, which wasn't the check's zero, they were 0.05 V off. The measured values were interpolated or scaled from other doses, and the other elements and quantities are unchecked at this one. No measured shift was compared for Ge. No measured shift was compared for Li.", "limits": "There is no silicon channel, gate metal or fixed charge, and the layer was put at the interface by hand. The potentials have no explicit long-range electrostatics. PET-MAD's energies favour large dipoles more than r²SCAN's do, so it probably exaggerates differences between layers. The slab's free faces can set its gap. The melt's height is fixed by an assumed volume for each oxide, which the added thickness mostly repeats.", "note": "This is one small glass. Its step scatters from glass to glass by 0.6 to 1.2 V, depending on the layer, so only the mean of many is a prediction. A state's shares are as the DFT code divides it among the atoms, and another division would give other shares.", "zero_of_the_shifts": "The blank only adds HfO₂ to HfO₂, which should shift nothing, yet its vacuum step lies 0.21 ± 0.05 V from that of the stack with no layer, for an unknown cause. So the zero of these shifts is unsure by about that much, and those from the blank were mostly more negative than the measured ones.", "threshold_shift_of_all_cells_V": {"mean": -0.476, "standard_error": 0.076, "cells": 126, "mean_from_the_stack_with_no_layer": -0.257}, "r2SCAN": {"vacuum_step_hafnia_less_silica_eV": -1.761, "slab_gap_eV": 3.226, "highest_filled_state_shares": {"O": 0.93, "Si": 0.05, "Hf": 0.0, "Li": 0.02, "Ge": 0.0}, "lowest_empty_state_shares": {"O": 0.42, "Si": 0.01, "Hf": 0.57, "Li": 0.0, "Ge": 0.0}, "threshold_shift_V": 0.49, "largest_force_left_eV_per_angstrom": 0.271, "dopants": {"Ge": {"effective_coordination_number": 3.97, "oxygen_bond_angstrom": 1.747, "share_of_its_oxygens_on_Si": 0.57, "share_of_its_oxygens_on_Hf": 0.29}, "Li": {"effective_coordination_number": 2.47, "oxygen_bond_angstrom": 1.936, "share_of_its_oxygens_on_Si": 0.83, "share_of_its_oxygens_on_Hf": 0.33}}, "Si_O_Si_bridges": 40, "oxygens_on_one_Si": 17, "O_O_bonds": 0}, "structure_from_the_learned_potentials": {"cell_angstrom": [10.5, 10.5, 27.0], "elements": "O O Si Si O O O O O Si O O O Si Si Si O O Si O Si O O Si O Si O Si O O O O O O O Si Si O Si O Si Si Si O O O Si Si O Si O O O O Si O O Si O O O O O O Si O O O O O Si O Hf O O O O Hf Hf Hf O O O O O Hf O Hf O Hf O O O O Hf Hf O O Hf O O O Hf Hf Hf O O O O Hf O O Hf O O Hf Hf O O O O O O O O Hf O Hf O O O O Hf O O O Hf Hf O Hf O O Hf O Li O Ge O Ge Li O O O", "tags": "010111000101001111101011001110110110000000100001010000011011101101010011221212221111212121112222121211121222112221121122122111121112122122211212111111111", "positions_angstrom": [[4.548, 9.423, 6.09], [9.828, 3.466, 9.184], [1.286, 8.733, 8.699], [0.85, 2.795, 9.414], [4.978, 9.712, 12.403], [3.883, 0.469, 10.184], [8.358, 1.677, 8.26], [8.595, 7.397, 7.553], [8.01, 4.345, 7.365], [4.783, 7.096, 9.885], [7.079, 8.586, 5.6], [1.111, 1.81, 10.761], [4.397, 6.359, 8.477], [4.321, 5.8, 6.98], [7.074, 7.079, 13.49], [3.806, 9.772, 11.293], [9.924, 7.948, 12.726], [5.501, 6.999, 14.053], [9.58, 6.45, 12.195], [0.946, 1.65, 8.242], [9.366, 7.347, 9.088], [2.76, 8.645, 8.011], [6.001, 1.571, 9.478], [4.188, 4.504, 11.475], [8.089, 6.135, 5.374], [7.242, 4.876, 6.021], [7.058, 8.142, 12.265], [4.415, 1.887, 9.574], [3.8, 8.261, 10.556], [6.336, 0.711, 5.118], [6.204, 7.855, 9.625], [0.409, 5.607, 12.734], [6.229, 2.314, 7.157], [4.83, 4.15, 12.895], [10.203, 0.06, 11.904], [0.662, 1.818, 6.631], [0.393, 9.435, 6.024], [3.767, 2.085, 8.092], [6.037, 2.273, 5.56], [2.039, 2.406, 6.055], [8.977, 3.139, 7.829], [6.831, 1.205, 8.158], [1.112, 0.231, 11.143], [0.237, 0.528, 5.725], [6.647, 10.227, 7.537], [4.456, 2.57, 5.419], [3.451, 2.866, 6.674], [7.394, 0.128, 17.024], [1.895, 8.942, 5.582], [1.975, 5.296, 13.277], [9.952, 2.892, 6.546], [6.951, 3.549, 5.048], [3.434, 4.455, 6.957], [9.718, 8.455, 5.431], [8.378, 7.651, 5.966], [4.243, 3.186, 10.528], [1.835, 3.997, 9.399], [3.227, 8.516, 6.437], [8.797, 8.706, 9.761], [2.849, 6.471, 14.082], [4.39, 7.117, 16.506], [3.613, 6.975, 6.11], [2.666, 5.058, 11.803], [4.939, 5.827, 10.882], [6.135, 9.835, 6.04], [9.38, 6.36, 10.504], [0.512, 7.299, 8.875], [8.136, 5.951, 12.854], [0.296, 9.447, 7.637], [5.799, 5.492, 6.414], [4.045, 7.344, 14.829], [1.22, 9.626, 9.985], [1.322, 0.11, 20.422], [5.157, 8.864, 19.943], [9.395, 6.925, 17.351], [10.454, 0.114, 21.895], [1.623, 5.309, 16.415], [9.159, 1.859, 21.522], [1.321, 7.11, 20.421], [9.159, 8.858, 21.525], [6.429, 1.433, 16.347], [7.2, 3.509, 14.798], [3.95, 1.952, 15.632], [9.53, 3.822, 17.111], [5.202, 7.113, 21.901], [7.686, 3.288, 16.631], [8.014, 0.109, 21.951], [4.947, 8.856, 17.709], [2.434, 1.86, 20.138], [0.271, 5.406, 17.768], [2.002, 3.898, 14.13], [5.877, 1.572, 13.133], [10.454, 7.113, 21.896], [8.014, 3.61, 21.949], [3.906, 8.858, 21.526], [6.57, 7.11, 20.427], [1.448, 1.873, 16.343], [10.407, 5.366, 19.938], [2.615, 3.618, 16.181], [7.682, 1.86, 20.139], [6.365, 9.271, 16.387], [7.954, 10.325, 13.758], [5.198, 5.219, 17.524], [1.322, 3.61, 20.422], [7.611, 7.42, 16.684], [8.013, 7.109, 21.952], [5.202, 0.112, 21.9], [7.683, 5.361, 20.138], [4.54, 4.504, 15.757], [2.294, 10.392, 15.623], [7.684, 8.859, 20.139], [5.202, 3.612, 21.901], [3.906, 5.359, 21.527], [7.207, 10.434, 11.044], [6.336, 3.451, 18.178], [3.907, 1.859, 21.528], [5.368, 2.988, 14.356], [0.926, 0.355, 14.244], [10.407, 8.864, 19.939], [5.156, 5.365, 19.944], [1.192, 7.189, 18.37], [10.454, 3.611, 21.894], [2.761, 3.611, 21.949], [7.031, 5.414, 16.703], [8.643, 1.35, 17.165], [4.831, 1.759, 17.666], [1.174, 3.583, 18.36], [6.571, 0.109, 20.428], [3.737, 10.472, 17.479], [3.827, 3.505, 17.9], [6.207, 7.232, 18.285], [2.762, 0.11, 21.95], [0.055, 1.955, 17.79], [10.407, 1.865, 19.936], [2.435, 8.86, 20.135], [0.79, 0.11, 18.305], [9.158, 5.36, 21.524], [6.57, 3.61, 20.427], [5.155, 1.865, 19.943], [9.839, 9.718, 13.577], [7.918, 7.606, 14.769], [2.761, 7.11, 21.948], [0.0, 8.752, 17.795], [2.434, 5.36, 20.137], [1.192, 2.204, 13.604], [0.95, 9.057, 16.112], [7.299, 8.758, 10.634], [2.403, 10.212, 12.045], [6.54, 0.072, 12.684], [1.346, 5.505, 10.14], [3.554, 8.917, 14.951], [8.564, 9.378, 17.222], [6.354, 0.111, 18.364]]}, "structure_after_r2SCAN": {"cell_angstrom": [10.5, 10.5, 27.0], "elements": "O O Si Si O O O O O Si O O O Si Si Si O O Si O Si O O Si O Si O Si O O O O O O O Si Si O Si O Si Si Si O O O Si Si O Si O O O O Si O O Si O O O O O O Si O O O O O Si O Hf O O O O Hf Hf Hf O O O O O Hf O Hf O Hf O O O O Hf Hf O O Hf O O O Hf Hf Hf O O O O Hf O O Hf O O Hf Hf O O O O O O O O Hf O Hf O O O O Hf O O O Hf Hf O Hf O O Hf O Li O Ge O Ge Li O O O", "tags": "010111000101001111101011001110110110000000100001010000011011101101010011221212221111212121112222121211121222112221121122122111121112122122211212111111111", "positions_angstrom": [[4.548, 9.423, 6.09], [9.812, 3.46, 9.192], [1.286, 8.733, 8.699], [0.801, 2.745, 9.441], [4.866, 9.76, 12.466], [3.829, 0.62, 10.296], [8.358, 1.677, 8.26], [8.595, 7.397, 7.553], [8.01, 4.345, 7.365], [4.801, 7.186, 9.822], [7.079, 8.586, 5.6], [0.956, 1.764, 10.839], [4.397, 6.359, 8.477], [4.321, 5.8, 6.98], [6.726, 7.014, 13.2], [3.756, 9.83, 11.288], [9.607, 7.867, 12.703], [5.118, 7.006, 13.739], [9.293, 6.425, 12.033], [0.946, 1.65, 8.242], [9.34, 7.389, 9.037], [2.76, 8.645, 8.011], [5.988, 1.578, 9.466], [4.074, 4.649, 11.296], [8.089, 6.135, 5.374], [7.242, 4.876, 6.021], [6.826, 8.124, 12.035], [4.421, 1.955, 9.565], [3.842, 8.365, 10.49], [6.336, 0.711, 5.118], [6.198, 7.923, 9.429], [0.154, 5.568, 12.426], [6.229, 2.314, 7.157], [4.514, 4.202, 12.754], [10.061, -0.209, 11.763], [0.662, 1.818, 6.631], [0.393, 9.435, 6.024], [3.767, 2.085, 8.092], [6.037, 2.273, 5.56], [2.039, 2.406, 6.055], [8.977, 3.139, 7.829], [6.831, 1.205, 8.158], [1.006, 0.145, 11.179], [0.237, 0.528, 5.725], [6.647, 10.227, 7.537], [4.456, 2.57, 5.419], [3.451, 2.866, 6.674], [6.873, 0.121, 16.613], [1.895, 8.942, 5.582], [1.717, 5.345, 12.929], [9.952, 2.892, 6.546], [6.951, 3.549, 5.048], [3.434, 4.455, 6.957], [9.718, 8.455, 5.431], [8.378, 7.651, 5.966], [4.285, 3.361, 10.349], [1.824, 3.904, 9.428], [3.227, 8.516, 6.437], [8.827, 8.782, 9.686], [2.454, 6.556, 13.785], [3.934, 6.934, 16.15], [3.613, 6.975, 6.11], [2.543, 5.264, 11.51], [4.956, 5.956, 10.872], [6.135, 9.835, 6.04], [9.148, 6.379, 10.351], [0.512, 7.299, 8.875], [7.823, 5.89, 12.604], [0.296, 9.447, 7.637], [5.799, 5.492, 6.414], [3.68, 7.337, 14.529], [1.29, 9.666, 9.943], [0.717, 0.097, 20.012], [4.552, 8.851, 19.533], [8.906, 6.926, 16.999], [9.849, 0.1, 21.485], [1.121, 5.243, 15.985], [8.554, 1.846, 21.112], [0.716, 7.097, 20.011], [8.554, 8.845, 21.115], [5.872, 1.469, 15.941], [6.798, 3.555, 14.481], [3.369, 1.796, 15.145], [9.039, 3.809, 16.712], [4.597, 7.1, 21.491], [7.183, 3.322, 16.308], [7.409, 0.096, 21.54], [4.35, 8.849, 17.15], [1.829, 1.847, 19.728], [-0.223, 5.398, 17.347], [1.747, 3.911, 13.705], [5.774, 1.657, 12.764], [9.85, 7.099, 21.486], [7.409, 3.597, 21.539], [3.301, 8.845, 21.116], [5.966, 7.097, 20.017], [0.968, 1.874, 16.046], [9.802, 5.352, 19.528], [2.145, 3.578, 15.755], [7.077, 1.847, 19.729], [5.873, 9.282, 15.958], [7.772, 10.326, 13.717], [4.687, 5.185, 17.207], [0.717, 3.597, 20.011], [7.106, 7.406, 16.401], [7.408, 7.096, 21.542], [4.597, 0.098, 21.49], [7.078, 5.348, 19.728], [4.147, 4.323, 15.466], [1.928, 10.644, 15.212], [7.08, 8.846, 19.729], [4.598, 3.598, 21.491], [3.301, 5.346, 21.117], [7.144, 10.441, 10.95], [5.783, 3.407, 17.843], [3.302, 1.845, 21.118], [5.014, 2.88, 14.054], [0.725, 0.648, 13.79], [9.802, 8.851, 19.528], [4.551, 5.351, 19.534], [0.699, 7.217, 17.915], [9.849, 3.598, 21.484], [2.156, 3.598, 21.539], [6.55, 5.385, 16.477], [8.109, 1.339, 16.767], [4.318, 1.756, 17.363], [0.604, 3.582, 17.986], [5.966, 0.096, 20.018], [3.21, 10.524, 17.182], [3.242, 3.449, 17.538], [5.616, 7.269, 17.898], [2.157, 0.096, 21.54], [-0.489, 1.957, 17.409], [9.802, 1.852, 19.526], [1.83, 8.847, 19.725], [0.257, 0.089, 17.896], [8.553, 5.346, 21.113], [5.965, 3.597, 20.017], [4.55, 1.852, 19.533], [9.665, 9.662, 13.557], [7.499, 7.495, 14.528], [2.156, 7.096, 21.538], [-0.498, 8.774, 17.321], [1.829, 5.347, 19.727], [0.875, 2.384, 12.84], [0.2, 9.298, 15.472], [7.285, 8.794, 10.476], [2.331, 10.138, 12.057], [6.442, 0.101, 12.559], [1.319, 5.528, 9.87], [3.226, 8.897, 14.957], [8.037, 9.365, 16.907], [5.821, 0.123, 17.943]]}, "run_times": ["melt and quench of 2 cells with the learned potential PET-MAD, 64 runs (153 atoms): 1,897 to 5,195 s each on 4 vCPUs (AMD EPYC, Intel Xeon).", "r²SCAN relaxation, 127 runs (153 atoms): 91 to 842 s each on 16 vCPUs (AMD EPYC, Intel Xeon).", "HSE06 single point, 4 runs (153 atoms): 380 to 517 s each on 16 vCPUs (AMD EPYC)."]}